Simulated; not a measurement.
{"formula": "La2Ni2SbAs", "space_group": "P-6m2", "property": "optical response and colour of a metal", "method": {"name": "r²SCAN", "program": "dft", "known_error": "In our tests on 21 metals, its reflectance near 633 nm missed the measured one by 4 percentage points in the median, but by 19 to 28 in copper, TiN and AuAl₂, and in an earlier test by 38 in VN."}, "notes": ["The spectrum is that of independent particles, without local fields or spin–orbit coupling. The free electrons' damping isn't calculated, but taken as 0.1 eV. The transitions between bands are smeared by 0.1 eV, and their lifetimes, which would smooth peaks and dips, are left out.", "A reflectance is a flat surface's at normal incidence, and the colour is that of its mirror reflection in daylight. They and ε are means over polarisations. The film is free-standing and has that mean ε, and the sunlight is AM1.5G. The sphere is far smaller than the wavelength, and a value for a range is a mean over photon energy.", "r²SCAN misplaces the f levels of La, so the transitions from or to them are unreliable.", "The lowest plasmon is taken as the first energy at which ε₁ rises through zero with an ε₂ under 2, or under 5 if that zero is sharp. The strongest peak of energy loss can lie far higher. Over 8 eV ε₁ often grazes zero, so the plasmon can be many eV wide, and another zero could have counted. Its energy hasn't been tested against measurement."], "values": {"unscreened_plasma_energy_of_free_electrons_eV": 2.45, "least_unscreened_plasma_energy_over_polarisations_eV": 1.3, "polarisation_of_plasmon_and_onset": "across c", "lowest_plasmon_eV": 13.65, "interband_onset_eV": null, "reflectance_percent": {"450 nm": 36, "550 nm": 43, "633 nm": 48, "650 nm": 48}, "permittivity_at_633_nm": {"ε1": 2.8, "ε2": 17}, "interband_ε2": {"0.5 eV": 13, "0.75 eV": 18, "1 eV": 24, "1.25 eV": 19, "1.5 eV": 15, "2 eV": 16, "3 eV": 9.1, "5 eV": 12}, "colour_CIELAB": {"L*": 72, "a*": 1, "b*": 9, "C*": 9}, "sunlight_absorbed_by_an_opaque_piece_percent": 55, "daylight_through_a_10_nm_film_percent": 34, "width_of_hyperbolic_range_eV": 0.0, "absorption_of_a_small_sphere_in_water_um2_per_um3": {"400 to 700 nm": 17, "700 to 1350 nm": 5.8}, "mean_interband_ε2_from_800_to_2500_nm": 18}, "structure": {"cell": {"a": 4.272, "c": 8.443}, "sites": [["La", "2g", 0, 0, 0.2369], ["Ni", "1c", "1/3", "2/3", 0], ["Ni", "1f", "2/3", "1/3", 0.5], ["Sb", "1d", "1/3", "2/3", 0.5], ["As", "1e", "2/3", "1/3", 0]], "relaxed_in": "r²SCAN", "starting_structure": "a calculated one from the Open Quantum Materials Database"}, "ground_state": {"method": "r²SCAN", "program": "dft", "energy_above_hull_meV_per_atom": 71, "magnetic_order": "none"}, "notes_on_the_results": {"notes": ["The free electrons' plasma energy is 2.45 eV (2.9 across c and 1.3 along c). The plasmon is given for light polarised across c, where the crystal conducts best. That polarisation's ε₁ first rises through zero at 0.57 eV, but with an ε₂ of 18 that is too damped to count as a plasmon. The lowest zero that is sharp, or has little loss, is the plasmon at 13.65 eV.", "Up to 8 eV, the mean ε₂ of the transitions between bands has local peaks of 25 at 1.0 eV, 18 at 1.8 eV and 12 at 5.1 eV. For light polarised across c, the ε₂ of the transitions between bands is already over 1 at 0.3 eV, the lowest energy that is looked at, so no onset is given. A clear window, in which it stays under 1 just above the plasmon, is looked for only where the plasmon lies under 5 eV.", "At 633 nm, depending on the polarisation, it reflects 45% across c and 54% along c, a contrast of 9 points.", "Between 0.5 and 5 eV, a small sphere of it in water absorbs with its most prominent peak at 4.20 eV, where its cross-section for each volume is 39 μm² per μm³ and ε is 0.43 + 8.1i for the polarisation that absorbs most. The sphere's plasmon needs ε₁ near −3.5 and a small ε₂.", "From 5.25 eV to 6.28 eV, ε₁ is negative for one polarisation and positive for another, and that is the widest of several such stretches. But to count as hyperbolic it has to be larger in size than ε₂ in both, and no such range is 0.05 eV wide. Within that stretch it comes nearest at 5.83 eV, where ε is −1.7 + 8.7i across c and 1.8 + 8.9i along c."]}, "run_times": {"this_property": ["r²SCAN single point with independent-particle optics (6 atoms, 500 k-points, 118 bands, k·p interpolation between the k-points): 67 s on 4 vCPUs (AMD EPYC)."]}}